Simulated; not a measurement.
{"formula": "SrPd4As2", "space_group": "Cmmm", "property": "optical response and colour of a metal", "method": {"name": "r²SCAN", "program": "dft", "known_error": "In our tests on 21 metals, its reflectance near 633 nm missed the measured one by 4 percentage points in the median, but by 19 to 28 in copper, TiN and AuAl₂, and in an earlier test by 38 in VN."}, "notes": ["The spectrum is that of independent particles, without local fields or spin–orbit coupling. The free electrons' damping isn't calculated, but taken as 0.1 eV. The transitions between bands are smeared by 0.1 eV, and their lifetimes, which would smooth peaks and dips, are left out.", "A reflectance is a flat surface's at normal incidence, and the colour is that of its mirror reflection in daylight. They and ε are means over polarisations. The film is free-standing and has that mean ε, and the sunlight is AM1.5G. The sphere is far smaller than the wavelength, and a value for a range is a mean over photon energy. The dip is the lowest clear local minimum from 390 to 750 nm, and its place is only rough.", "The lowest plasmon is taken as the first energy at which ε₁ rises through zero with an ε₂ under 2, or under 5 if that zero is sharp. The strongest peak of energy loss can lie far higher. Over 8 eV ε₁ often grazes zero, so the plasmon can be many eV wide, and another zero could have counted. Its energy hasn't been tested against measurement."], "caution": "The crystal's structure or ground state is in some doubt; see the notes after the results.", "values": {"unscreened_plasma_energy_of_free_electrons_eV": 4.27, "least_unscreened_plasma_energy_over_polarisations_eV": 4.06, "polarisation_of_plasmon_and_onset": "none, as they are those of the mean ε", "lowest_plasmon_eV": 12.44, "interband_onset_eV": null, "reflectance_percent": {"450 nm": 46, "550 nm": 45, "633 nm": 50, "650 nm": 51}, "permittivity_at_633_nm": {"ε1": -1.1, "ε2": 13}, "dip_in_reflectance": {"wavelength_nm": 510, "reflectance_percent": 42}, "interband_ε2": {"0.5 eV": 42, "0.75 eV": 38, "1 eV": 30, "1.25 eV": 18, "1.5 eV": 14, "2 eV": 12, "3 eV": 11, "5 eV": 4.8}, "plasmonic_quality_−ε1/ε2_at_633_nm": 0.08, "colour_CIELAB": {"L*": 73, "a*": 5, "b*": 0, "C*": 5}, "sunlight_absorbed_by_an_opaque_piece_percent": 43, "daylight_through_a_10_nm_film_percent": 36, "width_of_hyperbolic_range_eV": 0.0, "absorption_of_a_small_sphere_in_water_um2_per_um3": {"400 to 700 nm": 21, "700 to 1350 nm": 7.5}, "mean_interband_ε2_from_800_to_2500_nm": 28}, "structure": {"cell": {"a": 4.409, "b": 13.342, "c": 4.432}, "sites": [["Sr", "2a", 0, 0, 0], ["Pd", "4i", 0, 0.3177, 0], ["Pd", "4j", 0, 0.1839, 0.5], ["As", "4j", 0, 0.3977, 0.5]], "relaxed_in": "r²SCAN", "starting_structure": "a calculated one from the Alexandria database"}, "ground_state": {"method": "r²SCAN", "program": "dft", "energy_above_hull_meV_per_atom": 32, "magnetic_order": "none"}, "notes_on_the_results": {"notes": ["The free electrons' plasma energy is 4.27 eV (4.4 along a, 4.3 along b and 4.1 along c). The mean ε₁ first rises through zero at 2.34 eV, but with an ε₂ of 11 that is too damped to count as a plasmon. The lowest zero that is sharp, or has little loss, is the plasmon at 12.44 eV.", "The mean ε₂ of the transitions between bands is already over 1 at 0.3 eV, the lowest energy that is looked at, so no onset is given. A clear window, in which it stays under 1 just above the plasmon, is looked for only where the plasmon lies under 5 eV.", "At 633 nm, by axis, ε is −3.7 + 12i along a, −3.0 + 9.7i along b and 3.5 + 17i along c. Depending on the polarisation, it reflects 52% along a, 49% along b and 48% along c, a contrast of 5 points by the unrounded values.", "The absorption of a small sphere of it in water has no strong, clear peak between 0.5 and 5 eV, but rises to 60 μm² per μm³ by 5 eV. The sphere's plasmon needs ε₁ near −3.5 and a small ε₂.", "From 3.84 eV to 4.52 eV, ε₁ is negative for one polarisation and positive for another, and that is the widest of several such stretches. But to count as hyperbolic it has to be larger in size than ε₂ in both, and no such range is 0.05 eV wide. Within that stretch it comes nearest at 4.39 eV, where ε is −0.12 + 4.6i along a, 0.57 + 5.4i along b and −0.45 + 4.3i along c.", "The remaining notes are on the crystal's structure and ground state.", "The crystal lies 32 meV per atom above another structure of this formula, one from Alexandria in space group P4_2/mnm."]}, "run_times": {"this_property": ["r²SCAN single point with independent-particle optics (7 atoms, 480 k-points, 240-point k-mesh for the optics, 122 bands, k·p interpolation between the k-points): 1.7 min on 4 vCPUs (Intel Xeon)."]}}